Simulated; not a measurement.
{"formula": "HgGeF6", "space_group": "R-3", "property": "relaxed structure and formation energy", "method": {"name": "r²SCAN", "program": "dft", "known_error": "On oxides and halides in our tests, it missed measured formation enthalpies by 0.07 eV per atom and volumes by 1% on average. Its competing phases and elements may have used any of our builds. Put on one zero, their energies agreed within 0.13 meV per atom in nine of ten, but about one magnetic run in fifty ended in another state."}, "notes": ["A learned potential took the relaxation's first steps, and DFT finished it. No distortion of lower symmetry was looked for, except any that an order of spins or orbitals brings, so the crystal may be unstable against one.", "The values with spin–orbit coupling rest on a further run, with no atom moved. All the others leave it out.", "The hull is built from a list of measured and predicted phases of these elements, in the same method. Most of those were relaxed by a learned potential and then loosely by DFT, which in a few left the potential's cell as it was.", "Our list of phases has no other structure of this formula, so none was compared.", "The gap of a halide in r²SCAN is typically 25 to 35% too narrow, by our tests."], "structure": {"cell": {"a": 5.103, "c": 14.248}, "sites": [["Hg", "3a", 0, 0, 0], ["Ge", "3b", 0, 0, 0.5], ["F", "18f", 0.017, 0.2965, 0.4269]], "relaxed_in": "r²SCAN", "before_relaxation": {"source": "a calculated one, made by putting other elements into a structure from the Materials Project or the Crystallography Open Database and relaxing it with the learned potential PET-OMat", "space_group": "R-3", "cell": {"a": 5.3, "c": 14.477}, "sites": [["Hg", "3a", 0, 0, 0], ["Ge", "3b", 0, 0, 0.5], ["F", "18f", 0.0003, 0.2831, 0.4269]]}}, "values": {"formation_energy_eV_per_atom": -2.277, "energy_above_hull_meV_per_atom": 0, "cohesive_energy_eV_per_atom": 3.48, "band_gap_eV": 3.44, "gap_is_direct": false, "least_direct_gap_eV": 3.53, "density_g_per_cm3": 6.0, "volume_Å3_per_atom": 13.39, "magnetic_order": "none", "formation_energy_with_spin_orbit_eV_per_atom": -2.268, "band_gap_with_spin_orbit_eV": 3.35, "least_direct_gap_with_spin_orbit_eV": 3.39, "dimensions_of_bonding": 3, "is_polar": false, "nearest_neighbours_Å": {"Ge–F": 1.8, "Hg–F": 2.31}, "neighbours": {"Hg": "6 F at 2.31 Å [HgF₆ octahedron]", "Ge": "6 F at 1.80 Å [GeF₆ octahedron]", "F": "1 Ge at 1.80 Å and 1 Hg at 2.31 Å (Ge–F–Hg 133°)"}, "shortest_distances_of_other_pairs_Å": {"Hg–Ge": 3.78}, "lowest_mixture_of_other_formulas": [{"formula": "GeF4", "space_group": "Cmce", "share_of_atoms": 0.625, "formation_energy_eV_per_atom": -2.532, "structure_is_from": "our own calculations"}, {"formula": "HgF2", "space_group": "Fm-3m", "share_of_atoms": 0.375, "formation_energy_eV_per_atom": -1.614, "structure_is_from": "the Materials Project"}], "energy_above_that_mixture_meV_per_atom": -90}, "notes_on_the_results": {"notes": ["Through its 6 F, Hg shares corners with 6 Ge. Through its 6 F, Ge shares corners with 6 Hg.", "The formation energy is relative to solid Hg, diamond Ge and F₂ molecules.", "The GeF₄ in the mixture lies 4 meV per atom below a measured form, which is in space group I-43m (COD 1530188).", "The relaxed crystal is itself among the listed phases, one built by analogy with a form of HgSnF₆.", "No moments survive from a start with parallel spins.", "The band gap is indirect, from the zone-boundary point k = (0, 0.5, 1) to Γ. The least direct gap lies at Γ. Here k is in the reciprocal axes of the conventional cell."]}, "run_times": {"relaxation_and_ground_state": ["The learned potential PET-MAD, first guess at the structure, which DFT may not use (8 atoms): 14 s on 4 vCPUs (Intel Xeon).", "r²SCAN single point, 3 runs (8 atoms): from 5 s (4×4×4 k-mesh) to 10 s (432 k-points) on 4 vCPUs (AMD EPYC), summing to 21 s.", "r²SCAN relaxation (8 atoms, 98 k-points, 5 steps): 9 s on 4 vCPUs (AMD EPYC).", "r²SCAN single point with band energies, 2 runs (8 atoms, 98 k-points): 5 s (bands at 10 k-points) and 8 s (bands at 90 k-points) on 4 vCPUs (AMD EPYC).", "r²SCAN+SOC single point with band energies (8 atoms, 4×4×4 k-mesh, bands at 10 k-points): 10 s on 4 vCPUs (AMD EPYC).", "Together these used 4.5 vCPU-minutes."]}}